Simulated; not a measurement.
{"formula": "TaN", "space_group": "Fm-3m", "property": "relaxed structure and ground state", "method": {"name": "revPBE", "program": "dft", "in_general": "The crystal is relaxed with density functional theory in a plane-wave PAW code, using revPBE, a GGA functional, with spin. DFT starts from a learned potential's guess (PET-MAD or PET-OMat) where that lies near the starting structure, and from the starting structure too where the guess goes far. A few collinear magnetic orders are tried wherever a moment survives, and the relaxation keeps the starting symmetry unless such an order lowers it. All this is at 0 K, for perfectly ordered crystals, without zero-point energy, spin–orbit coupling, a Hubbard U or long-range dispersion forces."}, "structure": {"cell": {"a": 4.432}, "sites": [["Ta", "4a", 0, 0, 0], ["N", "4b", 0.5, 0.5, 0.5]], "relaxed_in": "revPBE", "starting_structure": "a calculated one from the Materials Project", "before_relaxation": {"space_group": "Fm-3m", "cell": {"a": 4.423}, "sites": [["Ta", "4a", 0, 0, 0], ["N", "4b", 0.5, 0.5, 0.5]]}}, "values": {"volume_Å3_per_atom": 10.88, "density_g_per_cm3": 14.87, "formation_energy_eV_per_atom": -0.671, "band_gap_eV": 0.0, "magnetic_order": "none"}, "notes_on_the_results": {"notes": ["Relaxed TaN: space group Fm-3m, 2 atoms in the primitive cell, 10.88 Å³ per atom, 14.87 g/cm³", "Neighbours: Ta has 6 N at 2.22 Å and 12 Ta at 3.13 Å [TaN₆ octahedron]. N has 6 Ta at 2.22 Å.", "Formation energy: −0.671 eV per atom, from bcc Ta (space group Im-3m) and N₂ molecules.", "Magnetism: no moments. No lower state came from starting with parallel spins.", "Band gap (revPBE): none, so it is a metal. The density of states at the Fermi level, averaged over about 0.1 eV, is 0.39 per eV per atom."]}, "run_times": {"this_calculation": ["revPBE single point, 4 runs (2 atoms): from 1 s (432 k-points, spin-polarised) to 3 s (14×14×14 k-mesh, spin-polarised, light settings) on 4 vCPUs (Intel Xeon), summing to 7 s.", "revPBE relaxation, 2 runs (2 atoms): 5 s (16×16×16 k-mesh, 5 steps) and 6 s (21×21×21 k-mesh, 4 steps) on 4 vCPUs (Intel Xeon).", "revPBE single point with band energies (2 atoms, 2,000 k-points, bands at 298 k-points): 2 s on 4 vCPUs (Intel Xeon).", "Together these used 80 vCPU-seconds."]}}